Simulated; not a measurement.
{"fragment": "IrF5", "formula": "IrF5", "face": "IrSi(011)", "about": "Part of a network of reactions for the thermal atomic layer deposition of IrSi on itself. The slab was cut from the crystal at rev-vdW-DF2's lattice (a = 5.556, b = 3.295, c = 6.265 Å), and is 7.4 Å thick, with its lowest 50% of atoms held and Si outermost. In rev-vdW-DF2 it had the lowest surface energy, by only 1 to 3%, of 38 endings of 9 low-index faces that aren't polar, each in its smallest cell, at chemical potentials midway between those of the film's equilibria with its two neighbouring solids. In rev-vdW-DF2's tests of this slab with Cl, CO and an adatom, a finer k-mesh than the energies' moved an energy of adsorption by up to 0.03 eV (1.6%), and more held layers by 0.07 eV (4.1%), where the percentages are of those energies' mean size.", "method": "Plane-wave PAW DFT. rev-vdW-DF2 made the structures and vibrations, from starts that learned potentials proposed, and r²SCAN+rVV10, optB88-vdW and RPBE are single points on those structures. optB88-vdW is close kin to rev-vdW-DF2, so their agreement shows little, and RPBE has no dispersion, so it binds large fragments too weakly. A star marks what is adsorbed. Each fragment is alone in its cell on a clean face, where a film that grows is crowded and rough. Energies are electronic, with no zero-point energy unless they say so. The slab is Ir48Si48, with its lowest 48 atoms held, in a cell of 1.57 nm² by 25 Å, with a dipole correction. Its k-mesh is 2×2 shifted for structures and 2×2 shifted for energies, which are extrapolated from a Gaussian smearing of 0.2 eV. Each energy had a search for lower electronic states. rev-vdW-DF2's also tested for a magnet, and the other methods have spin only where it found one. Free molecules and solids were relaxed in rev-vdW-DF2 too, in cells and meshes of their own, and each method has one cutoff for them and the slab. Atoms count as bonded within 1.22 times the sum of their covalent radii plus 0.1 Å, and hollows of different stacking aren't told apart. Wavenumbers are with the slab held still, so by the reduced mass the stretch of a bond to one of its atoms is too low, by up to about half where that atom is much the lighter.", "search": "The learned potential PET-MAD relaxed 112 starts, which were made by docking it at random sites. It then tried 96 changes to the lowest. Another learned potential relaxed 144 more starts. DFT relaxed 2 of the proposed structures.", "known_errors": ["Against 9 binding energies of H, O and small molecules on Ru, Rh and Ir, derived from measurements, the mean absolute error was 0.33 eV (29% of the mean size) in rev-vdW-DF2, 0.49 (43%) in r²SCAN+rVV10, 0.33 (29%) in optB88-vdW and 0.29 (25%) in RPBE. In rev-vdW-DF2, all of them were too strong. RPBE's error is mostly that of NH₃ and two alkanes, which it binds too weakly or not at all. In rev-vdW-DF2, 7 differences between them of over 0.2 eV (0.61 on average) were 25% off, and 100% had the right sign. So rev-vdW-DF2 missed our pass mark (0.2 eV and 25%, with differences under 50% off and 85% right in sign). Trends between faces are barely tested. No measured case had a halogen, a precursor or a large ligand, or was on Mo or a compound.", "In all 26 whole reactions that were checked against tabulated enthalpies (of metal halides, carbonyls and RuO₄), all four methods put the way from the gaseous precursor to the film too far uphill, by a mean 1.6 to 1.9 eV a molecule (47% to 57% of the mean size). Their spread doesn't show this error, and how it's shared among the steps is unknown.", "A random 75 early fragments were searched again, about three times as hard and from another seed. In rev-vdW-DF2 that found a state over 0.1 eV lower (3% of a mean formation energy) in 6 of them, by at most 0.8 eV. The larger ones among them had had about 50 to 65 starts on PET-MAD, where later ones have 112."], "first_starts_that_became_something_else_on_PET-MAD": {"IrF2* + 3 F*": 22, "IrF3* + 2 F*": 14, "IrF* + 4 F*": 11, "IrF4* + F*": 3}, "adsorption_energy_eV": {"reaction": "IrF5(g) → IrF5*", "unpaired_electrons_in_the_gas": 2, "rev-vdW-DF2": -5.73, "r²SCAN+rVV10": -6.37, "optB88-vdW": -5.86, "RPBE": -4.42, "range": "1.95 eV, 35% of their mean size (0.64 eV without RPBE)", "signs": "agree"}, "formation_energy_eV": {"reaction": "Ir(solid) + 5 HF(g) → IrF5* + 2.5 H2(g)", "rev-vdW-DF2": 0.59, "r²SCAN+rVV10": -0.05, "optB88-vdW": 0.09, "RPBE": 1.69, "range": "1.74 eV, 288% of their mean size (0.64 eV without RPBE)", "signs": "differ"}, "desorption": {"about": "Whole, by detailed balance with an ideal gas, assuming that every collision sticks with no barrier, on 15 sites a nm². It may react sooner. The adsorbate's atoms vibrate harmonically on a rigid slab, with imaginary modes and those under 50 cm⁻¹ raised to that, which understates the entropy of what is loosely bound.", "°C": [200, 300, 400], "rev-vdW-DF2_zero_point_change_on_adsorbing_eV": 0.01, "free_energy_of_adsorption_at_10_Pa_eV": {"rev-vdW-DF2": [-4.26, -3.96, -3.67], "r²SCAN+rVV10": [-4.89, -4.6, -4.31], "optB88-vdW": [-4.38, -4.09, -3.79], "RPBE": [-2.95, -2.65, -2.36]}, "log10_rate_constant_per_s": {"rev-vdW-DF2": [-41.7, -31.2, -23.9], "r²SCAN+rVV10": [-48.5, -36.8, -28.6], "optB88-vdW": [-43.0, -32.3, -24.8], "RPBE": [-27.7, -19.7, -14.1], "range": [20.8, 17.1, 14.5], "range_without_RPBE": [6.8, 5.6, 4.7]}}, "in_rev-vdW-DF2": {"bonded": "Ir to 1 Ir and 2 Si; F to 1 Si (×2)", "bonds_to_the_slab_Å": {"Ir1–Ir(s)": [2.67], "Ir1–Si(s)": [2.86, 2.98], "F2–Si(s)": [1.71], "F5–Si(s)": [1.71]}, "own_bonds_Å": {"Ir1–F2": 2.17, "Ir1–F3": 1.96, "Ir1–F4": 1.93, "Ir1–F5": 2.18, "Ir1–F6": 1.95}, "bader_charge_e": -1.86, "bader_charges_e": {"Ir1": 1.43, "F2": -0.79, "F3": -0.58, "F4": -0.57, "F5": -0.79, "F6": -0.56}, "work_function_eV": {"clean": 4.95, "with_it": 6.02}, "d_band_centre_of_the_bonded_atoms_when_clean_eV": -2.08, "largest_move_of_a_slab_atom_Å": 0.13, "wavenumbers_cm-1": "39 57 94 107 116 128 158 184 207 217 238 312 320 492 496 530 545 556", "structure_Å": "Ir1 0.00 0.00 1.74; F2 2.17 0.00 1.81; F3 -1.96 0.03 1.69; F4 0.14 1.93 1.68; F5 -0.20 -2.17 1.79; F6 -0.02 -0.09 3.69; Ir(s) 0.08 -0.28 -0.92; Si(s) -0.16 -2.50 0.11; Si(s) 2.35 0.04 0.11"}, "doubts": ["Some of these results are doubtful; see the notes after them."], "notes_on_the_results": {"doubts": ["In DFT 1 of its 2 starts didn't stay whole, and the lowest of those became IrF* + 4 F*, so this minimum may be a high and short-lived one, whose energy is no guide to how strongly the face binds it."]}, "run_times": ["a search for a fragment's poses with the learned potential PET-MAD (102 atoms): 1,004 s on 16 vCPUs (AMD EPYC).", "relaxations with a learned potential, and not DFT (102 atoms): 26 s on one shared H100.", "rev-vdW-DF2 relaxation of a slab, 3 runs (96 to 102 atoms): 55 to 2,563 s each on 16 vCPUs (AMD EPYC, Intel Xeon).", "rev-vdW-DF2 single point on a slab, with a search for lower electronic states, 3 runs (96 to 102 atoms): 29 to 392 s each on 16 vCPUs (AMD EPYC).", "r²SCAN+rVV10 single point on a slab, with a search for lower electronic states, 2 runs (96 to 102 atoms): 116 to 162 s each on 16 vCPUs (AMD EPYC).", "optB88-vdW single point on a slab, with a search for lower electronic states, 2 runs (96 to 102 atoms): 31 to 38 s each on 16 vCPUs (AMD EPYC).", "RPBE single point on a slab, with a search for lower electronic states, 2 runs (96 to 102 atoms): 21 to 34 s each on 16 vCPUs (AMD EPYC).", "rev-vdW-DF2 force constants of an adsorbate by finite differences in the DFT code (102 atoms): 676 s on 16 vCPUs (AMD EPYC)."]}